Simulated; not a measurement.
{"formula": "Cu2In2Hf3Se8", "space_group": "C2/m", "property": "effective masses", "method": {"name": "r²SCAN without spin–orbit coupling or phonons, as the bare bands' conductivity masses, averaged over each edge's carriers at 300 K", "program": "The DFT code and BoltzTraP2 26.3.1", "known_error": "In our tests against HSE06 with spin–orbit coupling, r²SCAN's mean masses were 8% off for the electrons of 12 semiconductors and 13% off for the holes of nine, which were mostly too light."}, "notes": ["A carrier's mass is the harmonic mean over directions.", "The distance to the next band is the least at one k-point, among the states within 0.1 eV of the edge.", "Spin–orbit coupling on its heavy atoms can change the masses markedly.", "Coordinates of k are in the reciprocal axes of the conventional cell.", "The remaining notes are on the crystal's structure and ground state.", "r²SCAN puts Cu's and Ag's filled d levels too high, so such a compound's gap is typically 0.6 to 1.1 eV too narrow, and can close."], "caution": "Some of these results are doubtful; see the notes after them.", "structure": {"cell": {"a": 14.643, "b": 3.802, "c": 14.287, "beta": 113.23}, "sites": [["Cu", "4i", 0.4539, 0, 0.8021], ["In", "4i", 0.1614, 0, 0.7911], ["Hf", "2a", 0, 0, 0], ["Hf", "4i", 0.158, 0, 0.378], ["Se", "4i", 0.148, 0, 0.1881], ["Se", "4i", 0.2007, 0, 0.5807], ["Se", "4i", 0.3951, 0, 0.0468], ["Se", "4i", 0.4778, 0, 0.6452]], "relaxed_in": "r²SCAN", "starting_structure": "a calculated one from the Open Quantum Materials Database"}, "values": {"electron_mass_mₑ": 0.65, "electron_masses_by_direction_mₑ": {"along b": 0.27, "normal to the ab plane": 1.4, "along a": 3.4}, "electron_density_of_states_mass_mₑ": 0.92, "effective_density_of_conduction_states_at_300_K_per_cm3": 2.2e+19, "conduction_bottom_at": "zone-boundary point k = (0, 0, 0.5)", "distance_to_the_next_conduction_band_eV": 0.1, "hole_mass_mₑ": 0.69, "hole_masses_by_direction_mₑ": {"along b": 0.33, "at 9° from the normal to the ab plane": 0.83, "at 9° from a": 6.3}, "hole_density_of_states_mass_mₑ": 1.8, "effective_density_of_valence_states_at_300_K_per_cm3": 6.2e+19, "valence_top_at": "zone-boundary point k = (1, 0, −0.5)", "distance_to_the_next_valence_band_eV": 0.0}, "ground_state": {"method": "r²SCAN", "program": "dft", "energy_above_hull_meV_per_atom": 51, "magnetic_order": "none"}, "notes_on_the_results": {"notes": ["HSE06 puts the valence top near k = (0.5, 0, 0), so the holes' masses may differ from these."]}, "run_times": {"this_property": ["r²SCAN single point with band energies, 6 runs (15 atoms, 80 k-points): from 28 s (bands at 64 k-points) to 77 s (bands at 320 k-points) on 16 vCPUs (Intel Xeon), summing to 5.3 min.", "r²SCAN single point with band energies (15 atoms, 80 k-points, bands at 1 k-point): 48 s on 4 vCPUs (Intel Xeon).", "BoltzTraP2, band interpolation and Boltzmann transport (15 atoms, 7 bands, 604 irreducible k-points): 24 s on 4 vCPUs (AMD EPYC).", "Together these used 90 vCPU-minutes."]}}